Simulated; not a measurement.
{"series": "Ru(dmbd)(CO)3* + O* → Ru(dmbd)(CO)2* + CO2* (dmbd is 2,3-dimethylbutadiene, C6H10) on Ru(0001)", "what_changes": "the layer that covers the face", "about": "These values are gathered from the members' own records, and the series may have further members that aren't given here. A pair of members is compared in the methods that have both. The methods disagree on it if two put it in opposite orders, each by more than any stated margin, and it's otherwise too close to tell if one is within that margin. Signs are counted likewise. A percentage is null where the mean size is within the margin. Agreement between methods doesn't show that they're right.", "quantities": [{"quantity": "the top above the reactants, in eV", "methods_and_checks": ["Plane-wave PAW DFT. rev-vdW-DF2 made the structures and vibrations, from starts that learned potentials proposed, and r²SCAN+rVV10, optB88-vdW and RPBE are single points on those structures. optB88-vdW is close kin to rev-vdW-DF2, so their agreement shows little. RPBE has no dispersion, so it binds large fragments too weakly, to the slab and to each other. A star marks what is adsorbed. Energies are electronic, with no zero-point energy unless they say so. PET-MAD ran with D3 dispersion. A covered cell keeps its whole layer, and no barrier to getting through that is counted. Against 15 barriers of small molecules on Ru, Rh, Ir and NiAl, derived from measurements (three are those of functionals that match molecular beams, one of them RPBE), the mean absolute error was 0.41 eV (46% of the mean size) in rev-vdW-DF2, 0.50 (55%) in r²SCAN+rVV10, 0.35 (39%) in optB88-vdW and 0.16 (18%) in RPBE. On average rev-vdW-DF2 put the 7 from the gas 0.56 eV (77%) too low, the 5 splittings on the surface 0.29 eV (31%) too low and the 3 recombinations 0.28 eV (22%) too high. In rev-vdW-DF2, 29 differences between them of over 0.2 eV (0.87 on average) were 58% off, and 86% had the right sign. So rev-vdW-DF2 missed our pass mark (0.2 eV and 25%, with differences under 50% off and 85% right in sign). RPBE met it. Trends between faces are barely tested. No measured case had a halogen, a precursor or a large ligand, or was on Mo or a silicide. That check is of clean faces. Among spectators only two values were checked, water's binding among O on Ru and CO's barrier to burning among O on Rh (with 0.44 of a layer, against the measured 0.5), and the mean absolute error was 0.18 eV (20% of the mean size) in rev-vdW-DF2, 0.33 (37%) in r²SCAN+rVV10, 0.18 (21%) in optB88-vdW and 0.27 (30%) in RPBE. These are too few for a pass."], "members": [{"member": "none", "note": "On the lowest proposed path DFT couldn't converge this step's saddle, so the barrier is only an estimate, which may be too high or too low.", "rev-vdW-DF2": 1.85, "r²SCAN+rVV10": 2.02, "optB88-vdW": 1.86, "RPBE": 1.63}, {"member": "O*, 8 in the cell, or 5.0 a nm²", "note": "On the lowest proposed path DFT couldn't converge this step's saddle, so the barrier is only an estimate, which may be too high or too low. Its own record lists doubts.", "r²SCAN+rVV10": 2.06, "optB88-vdW": 1.79, "RPBE": 1.79}, {"member": "O*, 12 in the cell, or 7.5 a nm²", "note": "On the lowest proposed path DFT couldn't converge this step's saddle, so the barrier is only an estimate, which may be too high or too low. Its own record lists doubts.", "r²SCAN+rVV10": 3.19, "optB88-vdW": 2.89, "RPBE": 2.54}]}]}